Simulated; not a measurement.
{"formula": "Mg2Ti3O8", "space_group": "P6_3mc", "property": "electric field gradients and quadrupole couplings", "method": {"name": "r²SCAN", "program": "dft", "known_error": "In our tests on 74 crystals, 83 quadrupole couplings of various elements lay typically 10% from the measured ones, and within 25% four times in five, though small ones can be far off."}, "notes": ["The gradients are for atoms at rest. Vzz is the tensor's principal value of largest size. A coupling is the size of eQVzz/h, for the isotope's tabulated quadrupole moment Q (Stone, IAEA, INDC(NDS)-0833, 2021). A site's number counts its element's sites in the structure's order.", "The remaining notes are on the crystal's structure and ground state.", "In a wide-gap oxide of Ti, V, Nb, Ta, Mo or W, the gap in r²SCAN is typically 0 to 15% below the measured edge of absorption, by our tests."], "caution": "The crystal's structure or ground state is in some doubt; see the notes after the results.", "values": {"sites": {"Mg1": {"Vzz_1e21_V_per_m2": 1.3, "asymmetry": 0.0, "isotope": "25Mg", "quadrupole_coupling_size_MHz": 6.25, "highest_NQR_line_MHz": 1.88}, "Mg2": {"Vzz_1e21_V_per_m2": -0.51, "asymmetry": 0.0, "isotope": "25Mg", "quadrupole_coupling_size_MHz": 2.47, "highest_NQR_line_MHz": 0.741}, "Ti": {"Vzz_1e21_V_per_m2": 4.46, "asymmetry": 0.2, "Vzz_axis": "at 79° to its shortest bond (to O)", "isotope": "49Ti", "quadrupole_coupling_size_MHz": 26.6, "highest_NQR_line_MHz": 5.68}, "O1": {"Vzz_1e21_V_per_m2": -0.52, "asymmetry": 0.0, "isotope": "17O", "quadrupole_coupling_size_MHz": 0.319, "highest_NQR_line_MHz": 0.096}, "O2": {"Vzz_1e21_V_per_m2": -0.47, "asymmetry": 0.0, "isotope": "17O", "quadrupole_coupling_size_MHz": 0.291, "highest_NQR_line_MHz": 0.087}, "O3": {"Vzz_1e21_V_per_m2": -1.89, "asymmetry": 0.32, "isotope": "17O", "quadrupole_coupling_size_MHz": 1.17, "highest_NQR_line_MHz": 0.343}, "O4": {"Vzz_1e21_V_per_m2": -3.17, "asymmetry": 0.05, "isotope": "17O", "quadrupole_coupling_size_MHz": 1.96, "highest_NQR_line_MHz": 0.588}}}, "structure": {"cell": {"a": 5.915, "c": 9.341}, "sites": [["Mg", "2b", "1/3", "2/3", 0], ["Mg", "2b", "1/3", "2/3", 0.3931], ["Ti", "6c", 0.1628, 0.8372, 0.6726], ["O", "2a", 0, 0, 0.0649], ["O", "2b", "1/3", "2/3", 0.7856], ["O", "6c", 0.1634, 0.8366, 0.2713], ["O", "6c", 0.4811, 0.5189, 0.5503]], "relaxed_in": "r²SCAN", "starting_structure": "a calculated one from the Materials Project"}, "ground_state": {"method": "r²SCAN", "program": "dft", "energy_above_hull_meV_per_atom": 48, "magnetic_order": "none"}, "notes_on_the_results": {"notes": ["The remaining notes are on the crystal's structure and ground state.", "Learned potentials relaxed some other structures of this formula and put them higher, and DFT didn't calculate them, so one may still be lower."]}, "run_times": {"this_property": ["r²SCAN single point with electric field gradients (26 atoms, 196 k-points): 23 s on 4 vCPUs (AMD EPYC)."]}}